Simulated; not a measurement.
{"formula": "NaAg2F4", "space_group": "I4_1/amd", "property": "optical response and colour of a metal", "method": {"name": "r²SCAN", "program": "dft", "known_error": "In our tests on 21 metals, its reflectance near 633 nm missed the measured one by 4 percentage points in the median, but by 19 to 28 in copper, TiN and AuAl₂, and in an earlier test by 38 in VN."}, "notes": ["The spectrum is that of independent particles, without local fields or spin–orbit coupling. The free electrons' damping isn't calculated, but taken as 0.1 eV. The transitions between bands are smeared by 0.1 eV, and their lifetimes, which would smooth peaks and dips, are left out.", "A reflectance is a flat surface's at normal incidence, and the colour is that of its mirror reflection in daylight. They and ε are means over polarisations. The film is free-standing and has that mean ε, and the sunlight is AM1.5G. The sphere is far smaller than the wavelength, and a value for a range is a mean over photon energy.", "r²SCAN puts the filled d bands of Ag too high, so any transitions from them begin too low, in a true metal by some tenths of an eV. These are the figures of the magnetic order that is given, and can change much with that order. The plasma energy and colour can be far off if the moments are false.", "The remaining notes are on the crystal's structure and ground state.", "Without a U, r²SCAN can turn an insulating oxide or halide with moments into a metal.", "r²SCAN can give a metal moments that are too large, or that the real one lacks, and can choose the wrong order."], "caution": "Some of these results are doubtful; see the notes after them.", "structure": {"origin_choice": 2, "cell": {"a": 6.95, "c": 8.411}, "sites": [["Na", "4a", 0, 0.75, 0.125], ["Ag", "8d", 0, 0, 0.5], ["F", "16h", 0, 0.0595, 0.1964]], "relaxed_in": "r²SCAN", "starting_structure": "a calculated one from the Alexandria database"}, "values": {"unscreened_plasma_energy_of_free_electrons_eV": null, "polarisation_of_plasmon_and_onset": "none, as they are those of the mean ε", "lowest_plasmon_eV": null, "interband_onset_eV": null, "reflectance_percent": {"450 nm": 10, "550 nm": 7, "633 nm": 6, "650 nm": 6}, "permittivity_at_633_nm": {"ε1": 2.7, "ε2": 0.26}, "interband_ε2": {"0.5 eV": 2.5, "0.75 eV": 0.23, "1 eV": 0.18, "1.25 eV": 0.18, "1.5 eV": 0.12, "2 eV": 0.25, "3 eV": 1.4, "5 eV": 0.48}, "colour_CIELAB": {"L*": 31, "a*": 3, "b*": -10, "C*": 10}, "sunlight_absorbed_by_an_opaque_piece_percent": 87, "daylight_through_a_10_nm_film_percent": 96, "width_of_hyperbolic_range_eV": 0.66, "absorption_of_a_small_sphere_in_water_um2_per_um3": {"400 to 700 nm": 2.3, "700 to 1350 nm": 1.3}, "mean_interband_ε2_from_800_to_2500_nm": 0.37}, "ground_state": {"method": "r²SCAN", "program": "dft", "energy_above_hull_meV_per_atom": 54, "magnetic_order": "ferromagnetic", "kind_of_order_is_decided_in_this_method": false}, "notes_on_the_results": {"notes": ["In this method it is a semimetal, whose few free carriers depend on how the Fermi level is smeared. Their plasma energy comes out about 1.0 eV (1.2 across c and 0.1 along c), which is too rough to count as a value, and the plasmon gets none either.", "Up to 8 eV, the mean ε₂ of the transitions between bands has local peaks of 1.9 at 3.2 eV and 3.4 at 3.9 eV. It is already over 1 at 0.3 eV, the lowest energy that is looked at, so no onset is given. But it falls under 1 higher up. Counting only energies below 5 eV, it stays there longest from 0.60 eV, and that stretch ends at 2.93 eV.", "Between 0.5 and 5 eV, a small sphere of it in water absorbs with its most prominent peak at 0.73 eV, where its cross-section for each volume is 69 μm² per μm³ and ε is −3.5 + 0.76i for the polarisation that absorbs most. The sphere's plasmon needs ε₁ near −3.5 and a small ε₂.", "From 0.3 eV, the lowest energy that is looked at, to 0.96 eV the crystal is hyperbolic: ε₁ is negative for one polarisation and positive for another, and in both larger in size than ε₂. The loss matters least at 0.72 eV, where ε is −3.7 + 0.80i across c and 2.5 + 0.08i along c. Its upper end is set by the negative ε₁, and just beyond it ε is −0.30 + 0.35i across c.", "The remaining notes are on the crystal's structure and ground state.", "Another structure of this formula, one built by analogy in space group P2_1/m, lies 38 meV per atom below the crystal.", "The magnetic order is undecided, since the lowest states are too close to rank with confidence."]}, "run_times": {"this_property": ["r²SCAN single point with independent-particle optics (14 atoms, 432 k-points, 139 bands, k·p interpolation between the k-points, spin-polarised): 63 s on 16 vCPUs (Intel Xeon)."]}}